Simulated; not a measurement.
{"series": "Interstitial O, in a stack of amorphous HfO₂ between W(110) electrodes, by its depth", "what_changes": "its depth", "about": "These values are gathered from the members' own records, and the series may have further members that aren't given here. A pair of members is compared in the methods that have both. The methods disagree on it if two put it in opposite orders, each by more than any stated margin, and it's otherwise too close to tell if one is within that margin. Signs are counted likewise. A percentage is null where the mean size is within the margin. Agreement between methods doesn't show that they're right.", "quantities": [{"quantity": "the formation energy at the electrode's Fermi level, with atoms from their elements, in eV", "methods_and_checks": ["Plane-wave PAW DFT, with waves that fade out about a cutoff of 510 eV and end at 561, a shifted 2×2×1 k-mesh and 0.2 eV of Gaussian smearing, extrapolated to none. The meta-GGA r²SCAN relaxed all the atoms, and so did the screened hybrid HSE06 for a defect that was put over 3.5 Å into the oxide. The other values, with the meta-GGA LAK's and the GGA PBEsol's, are single points on r²SCAN's structures. Each functional's last run had a search for lower electronic states, and a free spin unless a note says otherwise. A hybrid gives the oxide the widest gap of these, and is the least suited to the metal. Against 10 measured barriers for electrons, in stacks with stoichiometric interfaces, HSE06 was 1.34 eV off on average (42% of their size), mostly too low. That failed our check, as it did no better between like cases than predicting no change. Against 8 measured barriers for electrons, in stacks with oxidised interfaces, HSE06 was 0.80 eV off on average (25% of their size), mostly too low. That failed our check, as it did no better between like cases than predicting no change. A defect's shift of the barrier had the measured sign in 9 of 9 cases in HSE06, as a median over sites, though 7 of those medians were under 0.1 eV. No formation energy or size of a shift was checked. The members also differ in their sites' own bonding. The cell is neutral, so any charge on the defect comes from the electrodes, whose Fermi level sets it. Every value is for this cell's 8.8 × 10¹³ defects per cm², with no correction to a lone defect. Inside the oxide that density favours smaller charges, lowers a positive defect's levels and raises a negative one's. No value has vibrations or temperature. In r²SCAN this glass's bands lie about 0.3 eV lower in its middle than near its faces, which a charged defect feels, and which the given edges average out. "], "members": [{"member": "3.4 Å inside the electrode from interface 1", "note": "In r²SCAN the bonding also changed over 5 Å from the defect (Hf139–O197), which is particular to this model, and the bands' shifts include that dipole.", "HSE06": 0.52, "LAK": 0.66, "r²SCAN": 0.17, "PBEsol": -0.09}, {"member": "1.2 Å from the electrode's outer plane at interface 1", "note": "In r²SCAN the bonding also changed over 5 Å from the defect (Hf139–O197), which is particular to this model, and the bands' shifts include that dipole. Atoms there moved by up to 0.8 Å, so in another cell the energy could differ by half an eV or more.", "HSE06": -4.37, "LAK": -4.3, "r²SCAN": -4.51, "PBEsol": -4.51}, {"member": "2.2 Å from the electrode's outer plane at interface 2", "note": "In r²SCAN O129 has left its site, 2.2 Å from the electrode's outer plane at interface 2, for a place 2.0 Å away and 1.3 Å from the electrode's outer plane at interface 2. So the values are of the defect together with that rearrangement. In r²SCAN the bonding also changed over 5 Å from the defect (5 bonds), which is particular to this model, and the bands' shifts include that dipole. Atoms there moved by up to 1.0 Å, so in another cell the energy could differ by half an eV or more. The barrier's shift is this form's, and not the defect's in general. In r²SCAN another form is 0.05 eV higher, and at this cell's density shifts it by +0.28 eV instead of +0.12.", "HSE06": -4.65, "LAK": -5.05, "r²SCAN": -4.94, "PBEsol": -4.69}], "agreement": {"margin": 0.05, "all methods": {"on_each_member's_sign": {"agree": 2, "disagree": 1}, "on_each_pair's_order": {"agree": 3, "disagree": 0}}, "LAK against HSE06": {"on_each_member's_sign": {"agree": 3, "disagree": 0}, "on_each_pair's_order": {"agree": 3, "disagree": 0}, "mean_difference": -0.0633, "mean_absolute_difference_as_percent_of_the_mean_size": 6.4, "mean_absolute_difference_in_changes_between_members_as_percent_of_their_mean_size": 10.4}, "r²SCAN against HSE06": {"on_each_member's_sign": {"agree": 3, "disagree": 0}, "on_each_pair's_order": {"agree": 3, "disagree": 0}, "mean_difference": -0.26, "mean_absolute_difference_as_percent_of_the_mean_size": 8.2, "mean_absolute_difference_in_changes_between_members_as_percent_of_their_mean_size": 4.1}, "PBEsol against HSE06": {"on_each_member's_sign": {"agree": 2, "disagree": 1}, "on_each_pair's_order": {"agree": 3, "disagree": 0}, "mean_difference": -0.263, "mean_absolute_difference_as_percent_of_the_mean_size": 8.3, "mean_absolute_difference_in_changes_between_members_as_percent_of_their_mean_size": 11.0}}}, {"quantity": "the shift of the electron barrier at the nearer interface, in eV", "methods_and_checks": ["Plane-wave PAW DFT, with waves that fade out about a cutoff of 510 eV and end at 561, a shifted 2×2×1 k-mesh and 0.2 eV of Gaussian smearing, extrapolated to none. The meta-GGA r²SCAN relaxed all the atoms, and so did the screened hybrid HSE06 for a defect that was put over 3.5 Å into the oxide. The other values, with the meta-GGA LAK's and the GGA PBEsol's, are single points on r²SCAN's structures. Each functional's last run had a search for lower electronic states, and a free spin unless a note says otherwise. A hybrid gives the oxide the widest gap of these, and is the least suited to the metal. Against 10 measured barriers for electrons, in stacks with stoichiometric interfaces, HSE06 was 1.34 eV off on average (42% of their size), mostly too low. That failed our check, as it did no better between like cases than predicting no change. Against 8 measured barriers for electrons, in stacks with oxidised interfaces, HSE06 was 0.80 eV off on average (25% of their size), mostly too low. That failed our check, as it did no better between like cases than predicting no change. A defect's shift of the barrier had the measured sign in 9 of 9 cases in HSE06, as a median over sites, though 7 of those medians were under 0.1 eV. No formation energy or size of a shift was checked. The members also differ in their sites' own bonding. The cell is neutral, so any charge on the defect comes from the electrodes, whose Fermi level sets it. Every value is for this cell's 8.8 × 10¹³ defects per cm², with no correction to a lone defect. Inside the oxide that density favours smaller charges, lowers a positive defect's levels and raises a negative one's. No value has vibrations or temperature. In r²SCAN this glass's bands lie about 0.3 eV lower in its middle than near its faces, which a charged defect feels, and which the given edges average out. "], "members": [{"member": "3.4 Å inside the electrode from interface 1", "note": "In r²SCAN the bonding also changed over 5 Å from the defect (Hf139–O197), which is particular to this model, and the bands' shifts include that dipole.", "HSE06": -0.06, "LAK": -0.06, "r²SCAN": -0.05, "PBEsol": -0.05}, {"member": "1.2 Å from the electrode's outer plane at interface 1", "note": "In r²SCAN the bonding also changed over 5 Å from the defect (Hf139–O197), which is particular to this model, and the bands' shifts include that dipole. Atoms there moved by up to 0.8 Å, so in another cell the energy could differ by half an eV or more.", "HSE06": 0.03, "LAK": 0.03, "r²SCAN": 0.03, "PBEsol": 0.03}, {"member": "2.2 Å from the electrode's outer plane at interface 2", "note": "In r²SCAN O129 has left its site, 2.2 Å from the electrode's outer plane at interface 2, for a place 2.0 Å away and 1.3 Å from the electrode's outer plane at interface 2. So the values are of the defect together with that rearrangement. In r²SCAN the bonding also changed over 5 Å from the defect (5 bonds), which is particular to this model, and the bands' shifts include that dipole. Atoms there moved by up to 1.0 Å, so in another cell the energy could differ by half an eV or more. The barrier's shift is this form's, and not the defect's in general. In r²SCAN another form is 0.05 eV higher, and at this cell's density shifts it by +0.28 eV instead of +0.12.", "HSE06": 0.13, "LAK": 0.13, "r²SCAN": 0.12, "PBEsol": 0.1}], "agreement": {"margin": 0.02, "all methods": {"on_each_member's_sign": {"agree": 3, "disagree": 0}, "on_each_pair's_order": {"agree": 3, "disagree": 0}}, "LAK against HSE06": {"on_each_member's_sign": {"agree": 3, "disagree": 0}, "on_each_pair's_order": {"agree": 3, "disagree": 0}, "mean_difference": 0.0, "mean_absolute_difference_as_percent_of_the_mean_size": 0.0, "mean_absolute_difference_in_changes_between_members_as_percent_of_their_mean_size": 0.0}, "r²SCAN against HSE06": {"on_each_member's_sign": {"agree": 3, "disagree": 0}, "on_each_pair's_order": {"agree": 3, "disagree": 0}, "mean_difference": 0.0, "mean_absolute_difference_as_percent_of_the_mean_size": 9.1, "mean_absolute_difference_in_changes_between_members_as_percent_of_their_mean_size": 10.5}, "PBEsol against HSE06": {"on_each_member's_sign": {"agree": 3, "disagree": 0}, "on_each_pair's_order": {"agree": 3, "disagree": 0}, "mean_difference": -0.00667, "mean_absolute_difference_as_percent_of_the_mean_size": 18.2, "mean_absolute_difference_in_changes_between_members_as_percent_of_their_mean_size": 21.1}}}]}